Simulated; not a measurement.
{"formula": "Mo2Cr3C2", "space_group": "C2/m", "property": "surface energy and work function", "of": {"face": "(0 0 1)", "termination": "half a plane of Cr, with Mo at 1.27 Å beneath it as cut"}, "method": {"name": "r²SCAN on a slab", "program": "dft", "known_error": "In our r²SCAN tests on four faces of Fe and Ni, work functions were 0.25 to 1.0 eV too low, and Fe's mean surface energy matched measurement; other magnets' are untested."}, "notes": ["The slab was started in the crystal's magnetic order, and no other was tried at the face.", "The surface stress is rough: in our test on one face of a metal, it went from 0.8 to 1.9 N/m with the mesh and the thickness.", "The moments are sizes, for each element's outermost atoms, however deep those lie. Each is within a sphere whose radius is about 0.4 of its atom's shortest bond, so a change in that bond at the face changes the value by that alone.", "The cut leaves half of one plane on each side, and a face that ends in a whole plane can have very different values.", "The cut breaks 24.8 Mo–Cr (2.60 to 2.74 Å), 16.6 Cr–C (2.10 Å), 16.6 Mo–Mo (2.93 Å) and 8.3 Cr–Cr (2.68 Å) bonds per nm², for the two new faces together.", "The slab is bare and stoichiometric. A learned potential (PET-OMat) chose its cut and starting positions, from which r²SCAN relaxed it. A reconstruction may have been missed, and no other thickness was tried.", "The remaining notes are on the crystal's structure and ground state.", "r²SCAN puts the magnetic metals Cr, Fe and Co too low in energy beside many of their compounds, so one that has been made can seem unstable, most of all where that element is among its competing phases."], "caution": "The crystal's structure or ground state is in some doubt; see the notes after the results.", "structure": {"cell": {"a": 8.468, "b": 2.852, "c": 6.698, "beta": 114.85}, "sites": [["Mo", "4i", 0.3375, 0, 0.2093], ["Cr", "2a", 0, 0, 0], ["Cr", "4i", 0.125, 0, 0.4391], ["C", "4i", 0.3591, 0, 0.7624]], "relaxed_in": "r²SCAN", "starting_structure": "a calculated one from the Alexandria database", "slab": {"atoms": 28, "thickness_A": 12.2, "surface_cell": {"a": 2.85, "b": 8.47, "gamma": 90.0}}}, "values": {"surface_energy_J_per_m2": 2.85, "work_function_eV": 4.38, "tensile_surface_stress_averaged_over_directions_N_per_m": 0.7, "outer_atoms_move_out_from_slab_middle_A": {"Cr": 0.03}, "moment_within_spheres_of_topmost_atoms_μB": {"Cr": 2.89}, "their_moment_within_spheres_in_the_crystal_μB": {"Cr": 0.72}}, "ground_state": {"method": "r²SCAN", "program": "dft", "energy_above_hull_meV_per_atom": 139, "magnetic_order": "ferromagnetic", "kind_of_order_is_decided_in_this_method": false}, "notes_on_the_results": {"notes": ["Another cut of this face gives 2.83 J/m², as the mean of its two sides.", "The remaining notes are on the crystal's structure and ground state.", "The magnetic order is undecided, since the lowest states are too close to rank with confidence. DFT often gives a metal weak moments that the real one lacks, so this one's may not be real."]}, "run_times": {"this_property": ["The learned potential PET-OMat, first guess at the structure, which DFT may not use (7 atoms): 9 s on 4 vCPUs (Intel Xeon).", "The learned potential PET-OMat, screening and relaxations of candidate slabs, 4 runs (at most 96 atoms): from 21 s (1 face) to 3.0 min (13 faces) on 16 vCPUs, summing to 4.6 min.", "r²SCAN relaxation in a fixed cell, 4 runs (spin-polarised, cell with vacuum): from 1.7 min (14 atoms, 169 k-points, 6 steps) to 4.7 min (56 atoms, 30 k-points, 9 steps) on 16 vCPUs (Intel Xeon), summing to 14 min.", "r²SCAN single point, 8 runs (spin-polarised): from 64 s (7 atoms, 2,907 k-points) to 4.5 min (56 atoms, 63 k-points, cell with vacuum) on 16 vCPUs (Intel Xeon), summing to 17 min.", "Together these used 9.5 vCPU-hours.", "These runs were for 4 cuts of its faces together."]}}